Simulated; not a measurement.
{"formula": "Mg2SnO4", "space_group": "Imma", "property": "point defect", "of": {"defect": "Cl on O's site", "site": ["O", "8h", 0, 0.0181, 0.2357]}, "method": {"name": "r²SCAN supercell at one k-point, searched from several starting structures in PBEsol, relaxed in VASP, given its energies by single points in our DFT code, corrected for its size, and set against HSE06's band edges", "program": "VASP 6.6.1 for the supercells' structures, with our DFT code for their energies, our DFT code for the band edges and the permittivity, and pydefect 0.10.1 for the correction", "known_error": "Twenty donors' levels were 0.15 eV from measured ones on average, but the seven deeper than 0.1 eV were 0.4 off and the worst 1.4; formation energies were 0.5 eV off for Schottky and Frenkel pairs, nearly all in halides, and a like calculation of neutral oxygen vacancies was 0.8 eV off. All those tests but the oxygen vacancies' had VASP's energies for the supercells, and not our DFT code's. The cells weren't relaxed again in our DFT code, which would usually change the energies only slightly."}, "notes": ["Charges from +1 to −1 were calculated, in a supercell of 84 atoms whose images lie 10.5 Å apart. There, at one mean-value k-point, away from Γ, VASP relaxed twelve defect structures with PBEsol, and then, with r²SCAN, the best at each charge that the defect held. A relaxation stops, often at its first step in the second functional, once it is predicted to gain under 4 meV more in the first or 8 meV in the second, and that gain is counted. One that runs out of steps may have up to 50 meV left. The size correction (after Kumagai and Oba) uses a static permittivity of 7.5 to 8.8 by axis. Of two sites it is on the one that is lowest at a charge of +1, by 0.47 eV in PBEsol. Its other charges were started only there, and on another site its levels may differ.", "The remaining notes are on the crystal's structure and ground state.", "The gap in r²SCAN is typically 20 to 30% too narrow, by our tests."], "caution": "Some of these results are doubtful; see the notes after them.", "values": {"host_band_gap_eV": 4.48, "stable_charges": [1, 0], "further_charges_may_be_stable": true, "transition_levels": [{"charges": "+1/0", "above_valence_band_eV": null, "below_conduction_band_eV": null}], "formation_energy_with_fermi_level_at_valence_band_top_eV": {"+1": -1.65, "0": null, "-1": 7.72}, "formation_energy_with_fermi_level_in_mid_gap_eV": 0.59, "growth_for_these_energies": {"favours_the_defect": "most", "chemical_potentials_from_elements_at_0_K_eV": {"Cl": -1.64, "O": -2.73}, "in_equilibrium_with": ["solid MgO from the Materials Project", "solid SnCl₂ from the Materials Project"]}, "unpaired_electrons": {"+1": 0, "0": 1}}, "structure": {"cell": {"a": 6.046, "b": 6.216, "c": 8.596}, "sites": [["Mg", "4c", 0.25, 0.25, 0.25], ["Mg", "4e", 0, 0.25, 0.6371], ["Sn", "4a", 0, 0, 0], ["O", "8h", 0, 0.0181, 0.2357], ["O", "8i", 0.2334, 0.25, 0.0037]], "relaxed_in": "r²SCAN", "starting_structure": "a calculated one from the Materials Project"}, "ground_state": {"method": "r²SCAN", "program": "our DFT code", "energy_above_hull_meV_per_atom": 10, "magnetic_order": "none"}, "notes_on_the_results": {"notes": ["Aligned by the mean electrostatic potential, HSE06's valence-band top lies 0.81 eV below r²SCAN's, and its conduction-band bottom 0.20 eV above r²SCAN's, whose gap is 3.47 eV with the supercell's settings. These values leave out spin–orbit coupling, which hardly changes the ground state's gap. Unless it is said below, a deep level stays put while those edges move, so its depth changes by that edge's shift.", "The formation energies and levels are from single points in our DFT code with r²SCAN, at the same k-point, on the structures that VASP relaxed: the perfect cell's and the defect's at charges of +1, 0 and −1, and also as the trapped electron distorts it. The elements' energies are our DFT code's too, as the chemical potentials are. The structures, the spins, the orbitals that decide which states count and the relaxation that follows a capture are VASP's. So are r²SCAN's own gap and band edges above.", "It isn't known whether the defect can turn negative.", "At a charge of +1, it has 3 Mg at 2.37 to 2.45 Å and 1 Sn at 2.50 Å, where O had 3 Mg at 1.99 to 2.09 Å and 1 Sn at 2.03 Å, and lies 0.4 Å off the site, and one Mg atom has moved 0.7 Å away from the defect's site. At a charge of 0 the defect has the localised electron. 40% of its orbital is on one Sn, with 42% in all on five O and 8% on one Cl nearby. The Sn's 5 bonds to O, of 1.97 to 2.08 Å, lengthen by between 0.05 and 0.17 Å, and its bond to Cl, of 2.50 Å, lengthens by 0.19 Å.", "The following capture's numbers are only for information, and aren't settled, since the energy of one of its two charges isn't. At a charge of 0 the defect can capture a hole from the valence-band top, which frees 4.05 eV. The atoms then move, by 1.8 amu^½ Å in mass-weighted distance, and give 1.39 eV to phonons, so the emission peaks at 2.66 eV. Of that relaxation, 0.37 eV is the correction for the cell's size, mostly for the ions' polarisation beyond it. The motion and its forces are only those within the cell. By the forces that set off that motion, the phonons' mean energy is 59 meV, and so the Huang–Rhys factor is 23. That makes the band 0.68 eV wide at half its height in the cold, and 0.75 eV at 300 K. The two states' parabolas cross 1.3 eV up, which is the classical barrier to capture without light. Any error in HSE06's gap passes into these energies.", "At a charge of 0 the electron is loosely trapped. In our tests such ones came out up to 1.1 eV deeper than in HSE06, so that charge's energy and levels aren't settled.", "These numbers aren't settled, and are only for information. With the Fermi level at the valence-band top, the formation energy came out at 2.40 eV at a charge of 0. A localised carrier's energy is from an orbital of the distorted cell without it, and moves with its band edge from r²SCAN to HSE06. Counted from the valence-band top, the runs put the level (+1/0) at 4.05 eV.", "Cl₂ and O₂ are taken as no richer than at 1000 K and 1 bar, and all else is at 0 K. With the Fermi level less than 1.65 eV above the valence-band top its energy is below zero, so it would form until it had pushed the Fermi level back. The supercell's shape and volume were held, and the strain around this Cl reaches its images, so the formation energies may be too high or too low.", "Only the nearest neighbours are listed, so longer bonds may be left out. HSE06 often makes so wide a gap too narrow, by a few tenths of an eV or, in the widest, by over 2 eV, so levels may lie further from one edge or both than is given, and one just inside the true gap may be missed. The edges' error also passes into the formation energies of charged states, and of those with a shallow or localised carrier.", "The remaining notes are on the crystal's structure and ground state.", "The crystal lies 10 meV per atom above another structure of this formula, one from Alexandria in space group P4_122."]}, "run_times": {"this_property": ["Our DFT code, r²SCAN single point (14 atoms, 4×4×4 k-mesh): 9 s on 4 vCPUs (AMD EPYC).", "Our DFT code, HSE06 single point with band energies (14 atoms, 3×3×3 k-mesh, bands at 1 k-point): 14 s on 16 vCPUs (AMD EPYC).", "Our DFT code, r²SCAN single point with band energies (14 atoms, 5×5×5 k-mesh, bands at 4 k-points): 11 s on 4 vCPUs (AMD EPYC).", "Our DFT code, r²SCAN DFPT Γ-point phonons, permittivity and Born charges with their ground state (14 atoms, 4×4×4 k-mesh, further k-points of its own for the field's response): 23 s on 16 vCPUs (AMD EPYC).", "pydefect, finite-size charge corrections, 15 runs: 2 to 4 s each on 4 vCPUs (AMD EPYC), summing to 56 s.", "Our DFT code, r²SCAN single point, 5 runs (84 atoms, 1 k-point): from 40 s to 97 s (spin-polarised) on 4 vCPUs (Intel Xeon), summing to 5.1 min.", "Our DFT code, r²SCAN single point with band energies (14 atoms, 5×5×5 k-mesh, bands at 16 k-points): 18 s on 4 vCPUs (Intel Xeon).", "Its runs, timed or not, include those on the perfect crystal, and any on an element, but not those behind its hull of competing phases."]}}